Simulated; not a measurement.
{"formula": "Eu2OsH6", "space_group": "Fm-3m", "property": "Mössbauer parameters", "of": {"nucleus": "189Os"}, "method": {"name": "r²SCAN", "program": "dft", "known_error": "In our tests its isomer shifts missed 5 measured ones by 0.18 mm/s on average, of a range of 5.3."}, "notes": ["The parameters are for atoms at rest. They are calculated with harder PAW data than usual. Velocities are for the γ ray of 36.2 keV.", "The hyperfine field rests on the calculated magnetic order, leaves out its orbital and dipolar parts, which can be as large, and isn't given as a value. It has hardly been tested at this nucleus, and may be several times off.", "The isomer shift is against a source of ¹⁸⁹Ir, from the density at the nucleus by a straight line that is fitted to the measured shifts of 5 sites. So few sites, none of them in an alloy, make the known error itself unsure, and three of them are complex ions, which we calculated in salts of our own choice.", "The values leave out spin–orbit coupling.", "The remaining notes are on the crystal's structure and ground state.", "r²SCAN can make the volume of a compound of divalent Eu 5% too small.", "r²SCAN puts europium's filled 4f states too high, so the real gap may be much wider than r²SCAN's.", "The ground state's two gaps alone don't show whether spin–orbit coupling has inverted the bands.", "With spin–orbit coupling a gap in r²SCAN is usually too narrow, unless the bands are inverted, so it needn't be nearer the real one than the gap without.", "r²SCAN can choose the wrong magnetic order, or give one to a crystal that really has none."], "values": {"sites": {"Os": {"isomer_shift_mm_per_s": 0.21, "quadrupole_coupling_mm_per_s": 0, "contact_hyperfine_field_T": null}}}, "structure": {"cell": {"a": 7.501}, "sites": [["Eu", "8c", 0.25, 0.25, 0.25], ["Os", "4a", 0, 0, 0], ["H", "24e", 0.2302, 0, 0]], "relaxed_in": "r²SCAN", "starting_structure": "a calculated one, made by putting other elements into a structure from the Materials Project or the Crystallography Open Database and relaxing it with the learned potential PET-OMat"}, "ground_state": {"method": "r²SCAN", "program": "dft", "energy_above_hull_meV_per_atom": 0, "magnetic_order": "ferromagnetic"}, "notes_on_the_results": {"notes": ["At Os the calculation gives a contact hyperfine field of −13.9 T, counted as positive along the crystal's net spin moment.", "By Löwdin's projections, Os's d orbitals hold 7.23 electrons. These counts move charge from anions to cations, so they compare only between sites with like neighbours, and to about 0.03 electron."]}, "run_times": {"this_property": ["r²SCAN single point with electric field gradients (9 atoms, 8×8×8 k-mesh, spin-polarised, 800 eV cutoff): 46 s on 4 vCPUs (Intel Xeon).", "r²SCAN single point (9 atoms, 8×8×8 k-mesh, spin-polarised): 20 s on 4 vCPUs (Intel Xeon).", "Together these used 4.4 vCPU-minutes."]}}